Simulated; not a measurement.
{"molecule": "BH3(NH3)", "what": "The cross section and rate for the ionisation of amminetrihydridoboron by electrons, with its polarisability, in the gas", "formula": "H6BN", "ligands": {"NH3": "ammine"}, "about": "Each species is calculated as one molecule in vacuum, in its lowest form found. Molecules are chosen to fill series, and some have never been made.", "series": ["The ions of MH3(NH3), in the gas", "The ions of B(NH3)X3, in the gas", "The ions of BH3L (L neutral), in the gas", "The ions of BHₙ(NH3), in the gas"], "method": {"structure": "The lowest form found of the neutral, a singlet, from starts that the learned potential OrbMol-v2 proposed. It was relaxed in ωB97X-D3(BJ), in PySCF.", "cross_section": "The binary-encounter-Bethe (BEB) model of Kim and Rudd (Phys. Rev. A 50, 3954), a formula with no fitted constant, on the binding and kinetic energies of Hartree–Fock orbitals from PySCF 2.15.1. Those are in def2-TZVP. The level with the largest share (100%) of the orbital that ωB97X-D3(BJ)'s ion lacks is moved to ωB97M-V's vertical ionisation energy, as is any that lies above that, and the others keep Hartree–Fock's energies, which are often too deep. The rates depend strongly on those levels, so they're rougher than the peak. It's the total over all the ions that a collision gives, but leaves out excitation followed by autoionisation. Orbitals of like energies are listed together.", "on_G₀W₀'s_levels": "The same sum, on ωB97X-D3(BJ)'s orbitals in that basis, with their binding energies from PySCF's G₀W₀ (density-fitted, by analytic continuation), and with no level moved. Each estimates a band of the photoelectron spectrum, without spin–orbit coupling, though beyond about 20 eV a real band often breaks up into satellites. Levels that DFT puts deeper than 40 eV only keep DFT's energies, and are marked so. A level's make-up is Löwdin's, in the free atoms' orbitals.", "dipole_and_polarisability": "ωB97M-V without its VV10 term, in PySCF, with all electrons in x2c-TZVPPall and diffuse functions. The polarisability is the electronic part alone, from the dipole in small static fields."}, "checks_against_measurements": ["On 13 measured peak cross sections of main-group molecules (etchants, CO2 and halides of Si, Ga, Ge and Sn), BEB on Hartree–Fock's levels is off by a mean of 1.54 Å² (20.6%), and it misses the limits that were set beforehand (20% in values, 50% in their differences, and 85% of those with the right sign). Its mean signed error is -9.8%, and its largest is 3.71 Å². Its differences between related molecules are 38% off, and 10 of the 11 that are clearly not zero have the right sign. On those 13, BEB on G₀W₀'s levels is off by 22.7%, and misses the limits too. On 7 more (alcohols, oxides of nitrogen and C2H2), which are too few to judge, the two are off by 12.5% and 20.6%, or 16.1% and 19.5% with a rough value for SiMe4.", "The rates, and the cross sections away from the peak, aren't checked.", "On 240 measured photoelectron bands up to 20 eV, of 50 small closed-shell molecules with no metal (matched in order), G₀W₀ is off by a mean of 0.24 eV (1.6%) and at most 1.0 eV, which passes the limit of 3% that was set beforehand. On 58 measured first bands of closed shells, many with heavy atoms, G₀W₀ is off by a mean of 0.15 eV (1.3%) and at most 0.5 eV, which passes the limit of 3% that was set beforehand. Radicals' aren't checked.", "On 16 measured polarisabilities (of hydrides, halides, three metallocenes and OsO4), ωB97M-V is off by a mean of 0.31 Å³ (3.6%), which passes the limit of 6% that was set beforehand, as do its trends. It had no case like this one, so this counts as unchecked."], "vertical_ionisation_energy_eV": {"ωB97M-V": 10.68, "PBE0-D3(BJ)": 10.48, "r²SCAN-D4": 10.38, "B2GP-PLYP-D3(BJ)": 10.64, "CCSD(T)": 10.78}, "Hartree–Fock_orbitals_[binding_eV,kinetic_eV,electrons]": [[11.3, 19.4, 4, "moved to the ionisation energy"], [13.9, 33.5, 2], [19.3, 30.6, 2], [19.7, 36.2, 4], [33.9, 49.5, 2], [204.8, 296.6, 2], [425.6, 601.8, 2]], "BEB_cross_section_Å²": {"12 eV": 0.391, "15 eV": 1.31, "20 eV": 2.68, "30 eV": 4.79, "50 eV": 6.31, "70 eV": 6.55, "100 eV": 6.25, "200 eV": 4.83, "500 eV": 2.78, "1000 eV": 1.68}, "its_peak": {"eV": 68, "Å²": 6.55}, "BEB_rate_coefficient_for_Maxwellian_electrons_m³_per_s": {"kT = 2 eV": {"value": 2e-16, "with_the_methods'_highest_and_lowest_ionisation_energies": [1.9e-16, 2.4e-16]}, "kT = 3 eV": {"value": 1.6e-15, "with_the_methods'_highest_and_lowest_ionisation_energies": [1.5e-15, 1.8e-15]}, "kT = 5 eV": {"value": 1e-14, "with_the_methods'_highest_and_lowest_ionisation_energies": [9.7e-15, 1.1e-14]}, "kT = 10 eV": {"value": 4.9e-14, "with_the_methods'_highest_and_lowest_ionisation_energies": [4.8e-14, 5.2e-14]}}, "on_G₀W₀'s_levels": {"G₀W₀_levels_[binding_eV,kinetic_eV,electrons,make-up]": [[10.9, 19.7, 4, "52% H 1s, 43% B 2p"], [13.1, 33.7, 2, "34% N 2p, 34% H 1s"], [17.7, 31.8, 2, "44% N 2p, 29% B 2s"], [18.9, 36.9, 4, "66% N 2p, 30% H 1s"], [30.2, 50.3, 2, "60% N 2s, 32% H 1s"], [184.4, 296.2, 2, "99% B 1s", "DFT's"], [394.3, 601.4, 2, "100% N 1s", "DFT's"]], "BEB_cross_section_Å²": {"12 eV": 0.316, "15 eV": 1.27, "20 eV": 2.74, "30 eV": 4.93, "50 eV": 6.53, "70 eV": 6.77, "100 eV": 6.47, "200 eV": 5.0, "500 eV": 2.88, "1000 eV": 1.73}, "its_peak": {"eV": 68, "Å²": 6.77}, "BEB_rate_coefficient_for_Maxwellian_electrons_m³_per_s": {"kT = 2 eV": 1.8e-16, "kT = 3 eV": 1.5e-15, "kT = 5 eV": 1e-14, "kT = 10 eV": 5e-14}, "agreement": "Its first level, at 10.87 eV, is 2% above ωB97M-V's vertical ionisation energy. Its peak is 3% above that on Hartree–Fock's levels, and its rate at kT = 3 eV is 4% below theirs."}, "in_ωB97M-V": {"dipole_moment_D": 5.32, "mean_polarisability_Å³": 4.76}, "atoms_in_ωB97X-D3(BJ)_Å": "B 0.000 0.000 0.000; H 0.165 -1.148 0.357; H -1.124 0.229 -0.396; H 0.412 0.819 0.795; N 0.968 0.176 -1.335; H 0.896 1.117 -1.709; H 1.940 0.002 -1.100; H 0.696 -0.476 -2.064", "run_times": ["ωB97X-D3(BJ) relaxations of a neutral species, with its vibrations, and its single points in four functionals and with spin–orbit coupling, and its ions at that structure, its Hartree–Fock orbitals and its dipole in small fields, in PySCF (8 atoms): 80 s on 4 vCPUs (AMD EPYC).", "ωB97X-D3(BJ) single points of a neutral and its cation, with the neutral's Hartree–Fock orbitals and G0W0 levels, in PySCF (8 atoms): 13 s on 4 vCPUs (AMD EPYC)."]}